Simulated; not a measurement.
{"material": "amorphous Ba₀.₇Mg₀.₃O₁ on 4H-SiC", "family": "amorphous insulators on GaN and silicon carbide", "design": {"channel": "4H-SiC", "host": "Ba", "guest": "Mg", "share": 0.3, "nitrogen": 0}, "what": "one periodic stack of amorphous Ba₀.₇Mg₀.₃O₁ and 4H-SiC(0001), with two interfaces", "formula": "Ba32Mg14C120H24O58Si120", "method": "Quenched from the melt with the learned potential PET-MAD, and partly relaxed in r²SCAN with the channel's inner planes held. The barriers use this stack's line-up, HSE06 edges for the channel, and dielectric-dependent PBE0 edges for the vibrating glass. The channel is two mirrored halves, whose backs are capped with hydrogen and face each other across a gap.", "check_against_measurements": {"summary": "Barriers for holes were compared with 18 photoemission values from three groups, mostly of simple oxides on GaN. A change of insulator within one group's values was 0.63 eV off, against 1.03 eV for predicting no change, but among the metal oxides alone it was hardly better than predicting no change. Barriers for electrons failed the same check (1.6 eV off, no better than no change), and oxynitrides, the interface's own dipole and the other properties are unchecked.", "properties": {"barrier for holes": {"bar": "missed, with an error in a change of 0.63 eV, where 0.5 was allowed and predicting no change gives 1.03", "least_change_taken_as_resolved": "0.65 eV"}}, "failed": {"barrier for electrons": "an error in a change of 1.63 eV, against a bar of 0.50 and 1.60 for predicting no change"}}, "known_limit": "Against 12 measured cases on GaN and SiC, ten of this method's conduction edges were within about 0.8 eV, as often high as low. MgO's was about 3 eV too low, and that of an oxide of Al and Ti 1.5 eV too high. So a change in the barrier for electrons between insulators was no better than predicting none.", "caveats": ["By our own rule, a cell is partly crystallised if its cations' strongest Bragg peak is over half a perfect crystal's. Glassy ones have 0.15 to 0.4 of it, and some lie between.", "The hybrid's gaps of these glasses can miss those of real films by about 2 eV either way. Silica's is 9.9 eV against a measured 8.9 (Afanas'ev and Stesmans, 2000), and MgO's barriers on GaN are 2.3 eV for holes and 0.1 for electrons, against a measured 1.2 and 2.8 (Supardan and colleagues, 2019)."], "quench_ps": 13.8, "partly_crystallised": false, "strongest_bragg_peak_of_the_cations": 0.265, "barriers_ev": {"electrons": 1.259, "holes": -0.203}, "r2scan_gap_at_one_k_point_ev": 0.23, "largest_force_left_ev_angstrom": 0.115, "structure_from_learned_potential": {"lattice_angstrom": [[9.228, 5.328, 0.0], [-9.228, 5.328, 0.0], [0.0, 0.0, 53.533]], "sites_fractional": [["Si", 0.9992, 0.4983, 0.505], ["Si", 0.1639, 0.8339, 0.5129], ["Si", 0.9998, 0.001, 0.5146], ["Si", 0.1714, 0.341, 0.514], ["Si", 0.3351, 0.6685, 0.5138], ["Si", 0.3334, 0.1685, 0.5055], ["Si", 0.5009, 0.501, 0.5125], ["Si", 0.6663, 0.8337, 0.5133], ["Si", 0.5022, 0.0023, 0.513], ["Si", 0.6643, 0.3296, 0.5116], ["Si", 0.8347, 0.6675, 0.5131], ["Si", 0.8289, 0.1641, 0.5131], ["C", 0.1673, 0.6674, 0.5006], ["C", 0.3332, 0.9996, 0.5005], ["C", 0.1656, 0.1697, 0.5011], ["C", 0.3355, 0.5034, 0.5008], ["C", 0.4993, 0.8345, 0.5008], ["C", 0.5014, 0.335, 0.4994], ["C", 0.6683, 0.6673, 0.5008], ["C", 0.8342, 0.0005, 0.5012], ["C", 0.6657, 0.1663, 0.4999], ["C", 0.8314, 0.4991, 0.5001], ["C", 0.9991, 0.8345, 0.501], ["C", 0.9999, 0.331, 0.5006], ["Si", 0.1676, 0.6674, 0.4646], ["Si", 0.3334, 0.9994, 0.4645], ["Si", 0.1656, 0.1671, 0.4648], ["Si", 0.3342, 0.5012, 0.4654], ["Si", 0.5004, 0.8334, 0.4655], ["Si", 0.5005, 0.334, 0.4641], ["Si", 0.6671, 0.6677, 0.4654], ["Si", 0.833, 0.9993, 0.4657], ["Si", 0.6664, 0.1658, 0.4649], ["Si", 0.8325, 0.5001, 0.4642], ["Si", 0.999, 0.8338, 0.4655], ["Si", 1.0, 0.3321, 0.4646], ["C", 0.1667, 0.5, 0.4532], ["C", 0.3333, 0.8333, 0.4532], ["C", 0.1667, 1.0, 0.4532], ["C", 0.3333, 0.3333, 0.4532], ["C", 0.5, 0.6667, 0.4532], ["C", 0.5, 0.1667, 0.4532], ["C", 0.6667, 0.5, 0.4532], ["C", 0.8333, 0.8333, 0.4532], ["C", 0.6667, 1.0, 0.4532], ["C", 0.8333, 0.3333, 0.4532], ["C", 0.0, 0.6667, 0.4532], ["C", 0.0, 0.1667, 0.4532], ["Si", 0.1667, 0.5, 0.4178], ["Si", 0.3333, 0.8333, 0.4178], ["Si", 0.1667, 1.0, 0.4178], ["Si", 0.3333, 0.3333, 0.4178], ["Si", 0.5, 0.6667, 0.4178], ["Si", 0.5, 0.1667, 0.4178], ["Si", 0.6667, 0.5, 0.4178], ["Si", 0.8333, 0.8333, 0.4178], ["Si", 0.6667, 1.0, 0.4178], ["Si", 0.8333, 0.3333, 0.4178], ["Si", 0.0, 0.6667, 0.4178], ["Si", 0.0, 0.1667, 0.4178], ["C", 0.1667, 0.6667, 0.4061], ["C", 0.3333, 0.0, 0.4061], ["C", 0.1667, 0.1667, 0.4061], ["C", 0.3333, 0.5, 0.4061], ["C", 0.5, 0.8333, 0.4061], ["C", 0.5, 0.3333, 0.4061], ["C", 0.6667, 0.6667, 0.4061], ["C", 0.8333, 0.0, 0.4061], ["C", 0.6667, 0.1667, 0.4061], ["C", 0.8333, 0.5, 0.4061], ["C", 0.0, 0.8333, 0.4061], ["C", 0.0, 0.3333, 0.4061], ["Si", 0.1667, 0.6667, 0.3708], ["Si", 0.3333, 0.0, 0.3708], ["Si", 0.1667, 0.1667, 0.3708], ["Si", 0.3333, 0.5, 0.3708], ["Si", 0.5, 0.8333, 0.3708], ["Si", 0.5, 0.3333, 0.3708], ["Si", 0.6667, 0.6667, 0.3708], ["Si", 0.8333, 0.0, 0.3708], ["Si", 0.6667, 0.1667, 0.3708], ["Si", 0.8333, 0.5, 0.3708], ["Si", 0.0, 0.8333, 0.3708], ["Si", 0.0, 0.3333, 0.3708], ["C", 1.0, 0.5, 0.3592], ["C", 0.1667, 0.8333, 0.3592], ["C", 0.0, 0.0, 0.3592], ["C", 0.1667, 0.3333, 0.3592], ["C", 0.3333, 0.6667, 0.3592], ["C", 0.3333, 0.1667, 0.3592], ["C", 0.5, 0.5, 0.3592], ["C", 0.6667, 0.8333, 0.3592], ["C", 0.5, 1.0, 0.3592], ["C", 0.6667, 0.3333, 0.3592], ["C", 0.8333, 0.6667, 0.3592], ["C", 0.8333, 0.1667, 0.3592], ["Si", 1.0, 0.5, 0.3238], ["Si", 0.1667, 0.8333, 0.3238], ["Si", 0.0, 0.0, 0.3238], ["Si", 0.1667, 0.3333, 0.3238], ["Si", 0.3333, 0.6667, 0.3238], ["Si", 0.3333, 0.1667, 0.3238], ["Si", 0.5, 0.5, 0.3238], ["Si", 0.6667, 0.8333, 0.3238], ["Si", 0.5, 1.0, 0.3238], ["Si", 0.6667, 0.3333, 0.3238], ["Si", 0.8333, 0.6667, 0.3238], ["Si", 0.8333, 0.1667, 0.3238], ["C", 0.1667, 0.6667, 0.312], ["C", 0.3333, 0.0, 0.312], ["C", 0.1667, 0.1667, 0.312], ["C", 0.3333, 0.5, 0.312], ["C", 0.5, 0.8333, 0.312], ["C", 0.5, 0.3333, 0.312], ["C", 0.6667, 0.6667, 0.312], ["C", 0.8333, 0.0, 0.312], ["C", 0.6667, 0.1667, 0.312], ["C", 0.8333, 0.5, 0.312], ["C", 0.0, 0.8333, 0.312], ["C", 0.0, 0.3333, 0.312], ["H", 0.1667, 0.6667, 0.292], ["H", 0.3333, 0.0, 0.292], ["H", 0.1667, 0.1667, 0.292], ["H", 0.3333, 0.5, 0.292], ["H", 0.5, 0.8333, 0.292], ["H", 0.5, 0.3333, 0.292], ["H", 0.6667, 0.6667, 0.292], ["H", 0.8333, 0.0, 0.292], ["H", 0.6667, 0.1667, 0.292], ["H", 0.8333, 0.5, 0.292], ["H", 0.0, 0.8333, 0.292], ["H", 0.0, 0.3333, 0.292], ["Si", 0.0067, 0.5029, 0.998], ["Si", 0.1696, 0.8376, 0.9989], ["Si", 0.9966, 0.0004, 0.9964], ["Si", 0.1629, 0.3317, 0.0069], ["Si", 0.3347, 0.6719, 0.0077], ["Si", 0.335, 0.1691, 0.9993], ["Si", 0.4957, 0.4968, 0.9984], ["Si", 0.6673, 0.834, 0.9974], ["Si", 0.4985, 0.0032, 0.9976], ["Si", 0.6665, 0.3377, 0.9975], ["Si", 0.8332, 0.6673, 0.0069], ["Si", 0.8341, 0.1669, 0.997], ["C", 0.1668, 0.6695, 0.0122], ["C", 0.3333, 0.002, 0.0115], ["C", 0.165, 0.1654, 0.0113], ["C", 0.3327, 0.5013, 0.012], ["C", 0.5033, 0.8372, 0.0116], ["C", 0.5006, 0.3358, 0.0116], ["C", 0.6635, 0.6651, 0.0109], ["C", 0.8325, 0.9997, 0.0105], ["C", 0.6676, 0.17, 0.0099], ["C", 0.8374, 0.5007, 0.011], ["C", 0.0008, 0.8364, 0.0112], ["C", 0.9981, 0.3349, 0.0118], ["Si", 0.1661, 0.6675, 0.0477], ["Si", 0.3343, 0.001, 0.0465], ["Si", 0.1657, 0.1654, 0.0472], ["Si", 0.3337, 0.4997, 0.0483], ["Si", 0.5018, 0.8359, 0.0473], ["Si", 0.5006, 0.3332, 0.0465], ["Si", 0.6658, 0.6665, 0.0472], ["Si", 0.8331, 0.0, 0.0458], ["Si", 0.6661, 0.1669, 0.0457], ["Si", 0.8337, 0.4987, 0.0471], ["Si", 0.0008, 0.8352, 0.0472], ["Si", 0.9984, 0.3329, 0.0474], ["C", 0.1667, 0.5, 0.0587], ["C", 0.3333, 0.8333, 0.0587], ["C", 0.1667, 1.0, 0.0587], ["C", 0.3333, 0.3333, 0.0587], ["C", 0.5, 0.6667, 0.0587], ["C", 0.5, 0.1667, 0.0587], ["C", 0.6667, 0.5, 0.0587], ["C", 0.8333, 0.8333, 0.0587], ["C", 0.6667, 1.0, 0.0587], ["C", 0.8333, 0.3333, 0.0587], ["C", 0.0, 0.6667, 0.0587], ["C", 0.0, 0.1667, 0.0587], ["Si", 0.1667, 0.5, 0.0941], ["Si", 0.3333, 0.8333, 0.0941], ["Si", 0.1667, 1.0, 0.0941], ["Si", 0.3333, 0.3333, 0.0941], ["Si", 0.5, 0.6667, 0.0941], ["Si", 0.5, 0.1667, 0.0941], ["Si", 0.6667, 0.5, 0.0941], ["Si", 0.8333, 0.8333, 0.0941], ["Si", 0.6667, 1.0, 0.0941], ["Si", 0.8333, 0.3333, 0.0941], ["Si", 0.0, 0.6667, 0.0941], ["Si", 0.0, 0.1667, 0.0941], ["C", 0.1667, 0.6667, 0.1058], ["C", 0.3333, 0.0, 0.1058], ["C", 0.1667, 0.1667, 0.1058], ["C", 0.3333, 0.5, 0.1058], ["C", 0.5, 0.8333, 0.1058], ["C", 0.5, 0.3333, 0.1058], ["C", 0.6667, 0.6667, 0.1058], ["C", 0.8333, 0.0, 0.1058], ["C", 0.6667, 0.1667, 0.1058], ["C", 0.8333, 0.5, 0.1058], ["C", 0.0, 0.8333, 0.1058], ["C", 0.0, 0.3333, 0.1058], ["Si", 0.1667, 0.6667, 0.1411], ["Si", 0.3333, 0.0, 0.1411], ["Si", 0.1667, 0.1667, 0.1411], ["Si", 0.3333, 0.5, 0.1411], ["Si", 0.5, 0.8333, 0.1411], ["Si", 0.5, 0.3333, 0.1411], ["Si", 0.6667, 0.6667, 0.1411], ["Si", 0.8333, 0.0, 0.1411], ["Si", 0.6667, 0.1667, 0.1411], ["Si", 0.8333, 0.5, 0.1411], ["Si", 0.0, 0.8333, 0.1411], ["Si", 0.0, 0.3333, 0.1411], ["C", 1.0, 0.5, 0.1528], ["C", 0.1667, 0.8333, 0.1528], ["C", 0.0, 0.0, 0.1528], ["C", 0.1667, 0.3333, 0.1528], ["C", 0.3333, 0.6667, 0.1528], ["C", 0.3333, 0.1667, 0.1528], ["C", 0.5, 0.5, 0.1528], ["C", 0.6667, 0.8333, 0.1528], ["C", 0.5, 1.0, 0.1528], ["C", 0.6667, 0.3333, 0.1528], ["C", 0.8333, 0.6667, 0.1528], ["C", 0.8333, 0.1667, 0.1528], ["Si", 1.0, 0.5, 0.1881], ["Si", 0.1667, 0.8333, 0.1881], ["Si", 0.0, 0.0, 0.1881], ["Si", 0.1667, 0.3333, 0.1881], ["Si", 0.3333, 0.6667, 0.1881], ["Si", 0.3333, 0.1667, 0.1881], ["Si", 0.5, 0.5, 0.1881], ["Si", 0.6667, 0.8333, 0.1881], ["Si", 0.5, 1.0, 0.1881], ["Si", 0.6667, 0.3333, 0.1881], ["Si", 0.8333, 0.6667, 0.1881], ["Si", 0.8333, 0.1667, 0.1881], ["C", 0.1667, 0.6667, 0.1999], ["C", 0.3333, 0.0, 0.1999], ["C", 0.1667, 0.1667, 0.1999], ["C", 0.3333, 0.5, 0.1999], ["C", 0.5, 0.8333, 0.1999], ["C", 0.5, 0.3333, 0.1999], ["C", 0.6667, 0.6667, 0.1999], ["C", 0.8333, 0.0, 0.1999], ["C", 0.6667, 0.1667, 0.1999], ["C", 0.8333, 0.5, 0.1999], ["C", 0.0, 0.8333, 0.1999], ["C", 0.0, 0.3333, 0.1999], ["H", 0.1667, 0.6667, 0.2199], ["H", 0.3333, 0.0, 0.2199], ["H", 0.1667, 0.1667, 0.2199], ["H", 0.3333, 0.5, 0.2199], ["H", 0.5, 0.8333, 0.2199], ["H", 0.5, 0.3333, 0.2199], ["H", 0.6667, 0.6667, 0.2199], ["H", 0.8333, 0.0, 0.2199], ["H", 0.6667, 0.1667, 0.2199], ["H", 0.8333, 0.5, 0.2199], ["H", 0.0, 0.8333, 0.2199], ["H", 0.0, 0.3333, 0.2199], ["O", 0.0089, 0.9998, 0.9669], ["Mg", 0.3569, 0.5011, 0.7993], ["Ba", 0.8199, 0.0516, 0.7681], ["O", 0.4527, 0.8283, 0.661], ["O", 0.9761, 0.9344, 0.7815], ["O", 0.5653, 0.0277, 0.7601], ["Ba", 0.9117, 0.9964, 0.6986], ["O", 0.1029, 0.1687, 0.7371], ["Ba", 0.1733, 0.2815, 0.9409], ["O", 0.173, 0.3533, 0.5436], ["O", 0.4963, 0.7851, 0.5953], ["O", 0.3926, 0.291, 0.9208], ["O", 0.7461, 0.1053, 0.6929], ["Ba", 0.3812, 0.5133, 0.5792], ["O", 0.4463, 0.0306, 0.7002], ["O", 0.3357, 0.0836, 0.653], ["O", 0.5058, 0.0114, 0.5434], ["Mg", 0.6654, 0.4884, 0.5606], ["O", 0.5797, 0.7653, 0.707], ["O", 0.5032, 0.711, 0.8636], ["Mg", 0.0861, 0.9816, 0.7501], ["O", 0.8053, 0.1639, 0.8078], ["O", 0.6693, 0.3661, 0.968], ["Ba", 0.667, 0.8503, 0.6368], ["Ba", 0.2903, 0.6805, 0.9441], ["O", 0.5573, 0.6551, 0.7883], ["O", 0.2576, 0.2439, 0.5983], ["O", 0.288, 0.0855, 0.7621], ["O", 0.0259, 0.5135, 0.9687], ["O", 0.8478, 0.3418, 0.5868], ["Ba", 0.3182, 0.2216, 0.7041], ["O", 0.4684, 0.4253, 0.741], ["Mg", 0.0973, 0.3529, 0.7403], ["Ba", 0.1939, 0.8474, 0.685], ["O", 0.1264, 0.2385, 0.6738], ["O", 0.4891, 0.989, 0.968], ["Mg", 0.5689, 0.4868, 0.7738], ["O", 0.0674, 0.7562, 0.8217], ["Ba", 0.2854, 0.0629, 0.5692], ["Mg", 0.6772, 0.1976, 0.5636], ["O", 0.4683, 0.4893, 0.9689], ["Mg", 0.2275, 0.7545, 0.8057], ["O", 0.6585, 0.831, 0.5435], ["Ba", 0.0087, 0.4135, 0.7983], ["Ba", 0.6077, 0.2119, 0.7971], ["Ba", 0.1042, 0.0827, 0.6367], ["Ba", 0.6752, 0.5964, 0.7103], ["O", 0.164, 0.8255, 0.9694], ["Mg", 0.3633, 0.9549, 0.768], ["Mg", 0.2957, 0.2796, 0.7626], ["O", 0.2801, 0.6109, 0.8167], ["O", 0.6574, 0.3312, 0.5417], ["Ba", 0.6591, 0.2242, 0.728], ["O", 0.3337, 0.6756, 0.5441], ["O", 0.4087, 0.3429, 0.7967], ["O", 0.6509, 0.8181, 0.968], ["O", 0.0792, 0.8028, 0.6006], ["Ba", 0.9156, 0.3014, 0.6638], ["O", 0.8547, 0.1791, 0.9677], ["O", 0.5397, 0.1307, 0.5934], ["O", 0.5063, 0.4866, 0.5423], ["O", 0.2212, 0.749, 0.7682], ["O", 0.3862, 0.9608, 0.807], ["Ba", 0.4102, 0.681, 0.7479], ["O", 0.8192, 0.1691, 0.5429], ["Ba", 0.5052, 0.3203, 0.6228], ["Mg", 0.7277, 0.1975, 0.6126], ["O", 0.5757, 0.3615, 0.6871], ["Ba", 0.1968, 0.0442, 0.8104], ["Ba", 0.0044, 0.6096, 0.7433], ["O", 0.1679, 0.8334, 0.5425], ["Ba", 0.9975, 0.21, 0.5781], ["O", 0.1112, 0.7354, 0.9167], ["Ba", 0.5481, 0.8305, 0.8236], ["Ba", 0.2736, 0.7177, 0.8793], ["Ba", 0.3029, 0.0038, 0.931], ["Ba", 0.8369, 0.7091, 0.8059], ["O", 0.0097, 0.0083, 0.5446], ["O", 0.6797, 0.254, 0.6437], ["O", 0.9095, 0.3184, 0.7522], ["Ba", 0.6743, 0.9969, 0.9357], ["O", 0.8421, 0.0983, 0.6206], ["Mg", 0.4954, 0.3418, 0.9518], ["O", 0.6595, 0.5582, 0.5935], ["Mg", 0.501, 0.8443, 0.5609], ["Mg", 0.5317, 0.1699, 0.6708], ["Ba", 0.9015, 0.6298, 0.6346], ["Ba", 0.0417, 0.6105, 0.5697], ["O", 0.1804, 0.531, 0.7193], ["O", 0.0153, 0.8421, 0.7218], ["Ba", 0.8236, 0.8213, 0.5772], ["O", 0.7586, 0.5003, 0.7752], ["O", 0.2126, 0.4093, 0.7721], ["Ba", 0.2839, 0.5547, 0.6776], ["O", 0.8907, 0.8319, 0.657], ["O", 0.8349, 0.65, 0.5435], ["O", 0.436, 0.8852, 0.9138], ["Ba", 0.9277, 0.6674, 0.9447], ["Mg", 0.5548, 0.9251, 0.6925], ["Ba", 0.3518, 0.8853, 0.6225], ["O", 0.2579, 0.4985, 0.9104], ["O", 0.0911, 0.6068, 0.6587], ["O", 0.3347, 0.1792, 0.9696], ["Ba", 0.4403, 0.4864, 0.8859]]}, "structure_after_r2scan": {"lattice_angstrom": [[9.228, 5.328, 0.0], [-9.228, 5.328, 0.0], [0.0, 0.0, 53.533]], "sites_fractional": [["Si", 0.9994, 0.4975, 0.5047], ["Si", 0.1619, 0.8313, 0.5128], ["Si", 0.9988, 0.9985, 0.5147], ["Si", 0.1716, 0.3405, 0.5138], ["Si", 0.3348, 0.6668, 0.5138], ["Si", 0.333, 0.1675, 0.5051], ["Si", 0.5007, 0.5008, 0.5126], ["Si", 0.6656, 0.8332, 0.5131], ["Si", 0.5023, 0.0006, 0.5131], ["Si", 0.6655, 0.3278, 0.5123], ["Si", 0.8343, 0.6671, 0.5132], ["Si", 0.8299, 0.1635, 0.5133], ["C", 0.1672, 0.6664, 0.5003], ["C", 0.3326, 0.9987, 0.5007], ["C", 0.1654, 0.1683, 0.5012], ["C", 0.3356, 0.5023, 0.5006], ["C", 0.4986, 0.8334, 0.5006], ["C", 0.5018, 0.3337, 0.4999], ["C", 0.6679, 0.6666, 0.5008], ["C", 0.8343, 0.9998, 0.5011], ["C", 0.666, 0.1652, 0.5], ["C", 0.8313, 0.4981, 0.5003], ["C", 0.9986, 0.8333, 0.5007], ["C", 0.0, 0.3304, 0.5004], ["Si", 0.1673, 0.6669, 0.4646], ["Si", 0.3333, 0.9994, 0.4647], ["Si", 0.1657, 0.1669, 0.465], ["Si", 0.3344, 0.5013, 0.4655], ["Si", 0.5005, 0.8332, 0.4656], ["Si", 0.5006, 0.3336, 0.4644], ["Si", 0.6671, 0.6678, 0.4656], ["Si", 0.8328, 0.999, 0.4659], ["Si", 0.6664, 0.1655, 0.4652], ["Si", 0.8325, 0.4997, 0.4644], ["Si", 0.9986, 0.8334, 0.4656], ["Si", 0.0, 0.3322, 0.4646], ["C", 0.1667, 0.5, 0.4532], ["C", 0.3333, 0.8333, 0.4532], ["C", 0.1667, 1.0, 0.4532], ["C", 0.3333, 0.3333, 0.4532], ["C", 0.5, 0.6667, 0.4532], ["C", 0.5, 0.1667, 0.4532], ["C", 0.6667, 0.5, 0.4532], ["C", 0.8333, 0.8333, 0.4532], ["C", 0.6667, 1.0, 0.4532], ["C", 0.8333, 0.3333, 0.4532], ["C", 0.0, 0.6667, 0.4532], ["C", 0.0, 0.1667, 0.4532], ["Si", 0.1667, 0.5, 0.4178], ["Si", 0.3333, 0.8333, 0.4178], ["Si", 0.1667, 1.0, 0.4178], ["Si", 0.3333, 0.3333, 0.4178], ["Si", 0.5, 0.6667, 0.4178], ["Si", 0.5, 0.1667, 0.4178], ["Si", 0.6667, 0.5, 0.4178], ["Si", 0.8333, 0.8333, 0.4178], ["Si", 0.6667, 1.0, 0.4178], ["Si", 0.8333, 0.3333, 0.4178], ["Si", 0.0, 0.6667, 0.4178], ["Si", 0.0, 0.1667, 0.4178], ["C", 0.1667, 0.6667, 0.4061], ["C", 0.3333, 0.0, 0.4061], ["C", 0.1667, 0.1667, 0.4061], ["C", 0.3333, 0.5, 0.4061], ["C", 0.5, 0.8333, 0.4061], ["C", 0.5, 0.3333, 0.4061], ["C", 0.6667, 0.6667, 0.4061], ["C", 0.8333, 0.0, 0.4061], ["C", 0.6667, 0.1667, 0.4061], ["C", 0.8333, 0.5, 0.4061], ["C", 0.0, 0.8333, 0.4061], ["C", 0.0, 0.3333, 0.4061], ["Si", 0.1667, 0.6667, 0.3708], ["Si", 0.3333, 0.0, 0.3708], ["Si", 0.1667, 0.1667, 0.3708], ["Si", 0.3333, 0.5, 0.3708], ["Si", 0.5, 0.8333, 0.3708], ["Si", 0.5, 0.3333, 0.3708], ["Si", 0.6667, 0.6667, 0.3708], ["Si", 0.8333, 0.0, 0.3708], ["Si", 0.6667, 0.1667, 0.3708], ["Si", 0.8333, 0.5, 0.3708], ["Si", 0.0, 0.8333, 0.3708], ["Si", 0.0, 0.3333, 0.3708], ["C", 1.0, 0.5, 0.3592], ["C", 0.1667, 0.8333, 0.3592], ["C", 0.0, 0.0, 0.3592], ["C", 0.1667, 0.3333, 0.3592], ["C", 0.3333, 0.6667, 0.3592], ["C", 0.3333, 0.1667, 0.3592], ["C", 0.5, 0.5, 0.3592], ["C", 0.6667, 0.8333, 0.3592], ["C", 0.5, 1.0, 0.3592], ["C", 0.6667, 0.3333, 0.3592], ["C", 0.8333, 0.6667, 0.3592], ["C", 0.8333, 0.1667, 0.3592], ["Si", 1.0, 0.5, 0.3238], ["Si", 0.1667, 0.8333, 0.3238], ["Si", 0.0, 0.0, 0.3238], ["Si", 0.1667, 0.3333, 0.3238], ["Si", 0.3333, 0.6667, 0.3238], ["Si", 0.3333, 0.1667, 0.3238], ["Si", 0.5, 0.5, 0.3238], ["Si", 0.6667, 0.8333, 0.3238], ["Si", 0.5, 1.0, 0.3238], ["Si", 0.6667, 0.3333, 0.3238], ["Si", 0.8333, 0.6667, 0.3238], ["Si", 0.8333, 0.1667, 0.3238], ["C", 0.1667, 0.6667, 0.312], ["C", 0.3333, 0.0, 0.312], ["C", 0.1667, 0.1667, 0.312], ["C", 0.3333, 0.5, 0.312], ["C", 0.5, 0.8333, 0.312], ["C", 0.5, 0.3333, 0.312], ["C", 0.6667, 0.6667, 0.312], ["C", 0.8333, 0.0, 0.312], ["C", 0.6667, 0.1667, 0.312], ["C", 0.8333, 0.5, 0.312], ["C", 0.0, 0.8333, 0.312], ["C", 0.0, 0.3333, 0.312], ["H", 0.1667, 0.6667, 0.292], ["H", 0.3333, 0.0, 0.292], ["H", 0.1667, 0.1667, 0.292], ["H", 0.3333, 0.5, 0.292], ["H", 0.5, 0.8333, 0.292], ["H", 0.5, 0.3333, 0.292], ["H", 0.6667, 0.6667, 0.292], ["H", 0.8333, 0.0, 0.292], ["H", 0.6667, 0.1667, 0.292], ["H", 0.8333, 0.5, 0.292], ["H", 0.0, 0.8333, 0.292], ["H", 0.0, 0.3333, 0.292], ["Si", 0.0077, 0.5007, 0.9982], ["Si", 0.1689, 0.8354, 0.9988], ["Si", 0.9953, 0.9987, 0.9966], ["Si", 0.1625, 0.331, 0.0073], ["Si", 0.3337, 0.6712, 0.0074], ["Si", 0.3346, 0.1677, 0.9992], ["Si", 0.4948, 0.4959, 0.9983], ["Si", 0.6658, 0.8328, 0.9975], ["Si", 0.4987, 0.0031, 0.9976], ["Si", 0.6655, 0.3369, 0.9973], ["Si", 0.8331, 0.6665, 0.0058], ["Si", 0.8329, 0.1655, 0.9973], ["C", 0.166, 0.6682, 0.0125], ["C", 0.3328, 0.001, 0.0114], ["C", 0.1647, 0.1647, 0.0113], ["C", 0.3321, 0.501, 0.0122], ["C", 0.5023, 0.8364, 0.0115], ["C", 0.4998, 0.335, 0.0116], ["C", 0.6631, 0.6641, 0.0108], ["C", 0.8313, 0.9984, 0.0105], ["C", 0.6672, 0.1697, 0.0099], ["C", 0.8372, 0.4998, 0.0107], ["C", 0.0005, 0.8353, 0.0111], ["C", 0.9972, 0.3327, 0.012], ["Si", 0.1662, 0.6674, 0.0476], ["Si", 0.3342, 0.0007, 0.0463], ["Si", 0.1654, 0.1652, 0.0471], ["Si", 0.3335, 0.4997, 0.0483], ["Si", 0.5013, 0.8357, 0.0471], ["Si", 0.5007, 0.3331, 0.0463], ["Si", 0.6661, 0.6661, 0.0469], ["Si", 0.8326, 0.9994, 0.0457], ["Si", 0.6659, 0.1669, 0.0455], ["Si", 0.8338, 0.499, 0.0468], ["Si", 0.0003, 0.8346, 0.0469], ["Si", 0.9982, 0.3325, 0.0474], ["C", 0.1667, 0.5, 0.0587], ["C", 0.3333, 0.8333, 0.0587], ["C", 0.1667, 1.0, 0.0587], ["C", 0.3333, 0.3333, 0.0587], ["C", 0.5, 0.6667, 0.0587], ["C", 0.5, 0.1667, 0.0587], ["C", 0.6667, 0.5, 0.0587], ["C", 0.8333, 0.8333, 0.0587], ["C", 0.6667, 1.0, 0.0587], ["C", 0.8333, 0.3333, 0.0587], ["C", 0.0, 0.6667, 0.0587], ["C", 0.0, 0.1667, 0.0587], ["Si", 0.1667, 0.5, 0.0941], ["Si", 0.3333, 0.8333, 0.0941], ["Si", 0.1667, 1.0, 0.0941], ["Si", 0.3333, 0.3333, 0.0941], ["Si", 0.5, 0.6667, 0.0941], ["Si", 0.5, 0.1667, 0.0941], ["Si", 0.6667, 0.5, 0.0941], ["Si", 0.8333, 0.8333, 0.0941], ["Si", 0.6667, 1.0, 0.0941], ["Si", 0.8333, 0.3333, 0.0941], ["Si", 0.0, 0.6667, 0.0941], ["Si", 0.0, 0.1667, 0.0941], ["C", 0.1667, 0.6667, 0.1058], ["C", 0.3333, 0.0, 0.1058], ["C", 0.1667, 0.1667, 0.1058], ["C", 0.3333, 0.5, 0.1058], ["C", 0.5, 0.8333, 0.1058], ["C", 0.5, 0.3333, 0.1058], ["C", 0.6667, 0.6667, 0.1058], ["C", 0.8333, 0.0, 0.1058], ["C", 0.6667, 0.1667, 0.1058], ["C", 0.8333, 0.5, 0.1058], ["C", 0.0, 0.8333, 0.1058], ["C", 0.0, 0.3333, 0.1058], ["Si", 0.1667, 0.6667, 0.1411], ["Si", 0.3333, 0.0, 0.1411], ["Si", 0.1667, 0.1667, 0.1411], ["Si", 0.3333, 0.5, 0.1411], ["Si", 0.5, 0.8333, 0.1411], ["Si", 0.5, 0.3333, 0.1411], ["Si", 0.6667, 0.6667, 0.1411], ["Si", 0.8333, 0.0, 0.1411], ["Si", 0.6667, 0.1667, 0.1411], ["Si", 0.8333, 0.5, 0.1411], ["Si", 0.0, 0.8333, 0.1411], ["Si", 0.0, 0.3333, 0.1411], ["C", 1.0, 0.5, 0.1528], ["C", 0.1667, 0.8333, 0.1528], ["C", 0.0, 0.0, 0.1528], ["C", 0.1667, 0.3333, 0.1528], ["C", 0.3333, 0.6667, 0.1528], ["C", 0.3333, 0.1667, 0.1528], ["C", 0.5, 0.5, 0.1528], ["C", 0.6667, 0.8333, 0.1528], ["C", 0.5, 1.0, 0.1528], ["C", 0.6667, 0.3333, 0.1528], ["C", 0.8333, 0.6667, 0.1528], ["C", 0.8333, 0.1667, 0.1528], ["Si", 1.0, 0.5, 0.1881], ["Si", 0.1667, 0.8333, 0.1881], ["Si", 0.0, 0.0, 0.1881], ["Si", 0.1667, 0.3333, 0.1881], ["Si", 0.3333, 0.6667, 0.1881], ["Si", 0.3333, 0.1667, 0.1881], ["Si", 0.5, 0.5, 0.1881], ["Si", 0.6667, 0.8333, 0.1881], ["Si", 0.5, 1.0, 0.1881], ["Si", 0.6667, 0.3333, 0.1881], ["Si", 0.8333, 0.6667, 0.1881], ["Si", 0.8333, 0.1667, 0.1881], ["C", 0.1667, 0.6667, 0.1999], ["C", 0.3333, 0.0, 0.1999], ["C", 0.1667, 0.1667, 0.1999], ["C", 0.3333, 0.5, 0.1999], ["C", 0.5, 0.8333, 0.1999], ["C", 0.5, 0.3333, 0.1999], ["C", 0.6667, 0.6667, 0.1999], ["C", 0.8333, 0.0, 0.1999], ["C", 0.6667, 0.1667, 0.1999], ["C", 0.8333, 0.5, 0.1999], ["C", 0.0, 0.8333, 0.1999], ["C", 0.0, 0.3333, 0.1999], ["H", 0.1667, 0.6667, 0.2199], ["H", 0.3333, 0.0, 0.2199], ["H", 0.1667, 0.1667, 0.2199], ["H", 0.3333, 0.5, 0.2199], ["H", 0.5, 0.8333, 0.2199], ["H", 0.5, 0.3333, 0.2199], ["H", 0.6667, 0.6667, 0.2199], ["H", 0.8333, 0.0, 0.2199], ["H", 0.6667, 0.1667, 0.2199], ["H", 0.8333, 0.5, 0.2199], ["H", 0.0, 0.8333, 0.2199], ["H", 0.0, 0.3333, 0.2199], ["O", 0.0069, 0.9991, 0.9672], ["Mg", 0.3563, 0.4453, 0.8042], ["Ba", 0.8077, 0.981, 0.7729], ["O", 0.4561, 0.7833, 0.6614], ["O", 0.9773, 0.8758, 0.7865], ["O", 0.5489, 0.9484, 0.7638], ["Ba", 0.9228, 0.9638, 0.7016], ["O", 0.1105, 0.1153, 0.7404], ["Ba", 0.1628, 0.2713, 0.942], ["O", 0.1726, 0.3527, 0.5433], ["O", 0.4995, 0.7662, 0.5948], ["O", 0.3843, 0.2846, 0.9203], ["O", 0.739, 0.0423, 0.6979], ["Ba", 0.3793, 0.5004, 0.5807], ["O", 0.4383, 0.9834, 0.7008], ["O", 0.3399, 0.0657, 0.6537], ["O", 0.5043, 0.0073, 0.5434], ["Mg", 0.665, 0.4884, 0.5605], ["O", 0.5375, 0.6893, 0.7084], ["O", 0.5015, 0.6911, 0.8695], ["Mg", 0.0853, 0.9256, 0.7544], ["O", 0.7893, 0.0895, 0.8127], ["O", 0.6662, 0.3658, 0.9678], ["Ba", 0.6719, 0.8101, 0.6387], ["Ba", 0.3105, 0.6723, 0.9445], ["O", 0.5561, 0.6016, 0.7928], ["O", 0.271, 0.2325, 0.5997], ["O", 0.2868, 0.0247, 0.7676], ["O", 0.0338, 0.5071, 0.969], ["O", 0.8515, 0.3223, 0.5896], ["Ba", 0.3246, 0.1935, 0.7066], ["O", 0.4746, 0.3689, 0.7457], ["Mg", 0.09, 0.2917, 0.7454], ["Ba", 0.1748, 0.8098, 0.6881], ["O", 0.1149, 0.2083, 0.6773], ["O", 0.4925, 0.991, 0.968], ["Mg", 0.5724, 0.4348, 0.7792], ["O", 0.078, 0.7109, 0.8316], ["Ba", 0.2803, 0.0311, 0.573], ["Mg", 0.6835, 0.1929, 0.5647], ["O", 0.4603, 0.4862, 0.969], ["Mg", 0.2221, 0.6906, 0.8129], ["O", 0.655, 0.8302, 0.5431], ["Ba", 0.0031, 0.3441, 0.803], ["Ba", 0.604, 0.1573, 0.8009], ["Ba", 0.1115, 0.0712, 0.6387], ["Ba", 0.6718, 0.5519, 0.7143], ["O", 0.1628, 0.8183, 0.9694], ["Mg", 0.3526, 0.8866, 0.7744], ["Mg", 0.2978, 0.2222, 0.7671], ["O", 0.2713, 0.5415, 0.8238], ["O", 0.6629, 0.3296, 0.5425], ["Ba", 0.6386, 0.1501, 0.7329], ["O", 0.3307, 0.672, 0.5439], ["O", 0.4095, 0.2868, 0.8014], ["O", 0.6461, 0.8153, 0.9681], ["O", 0.1092, 0.7804, 0.6009], ["Ba", 0.9004, 0.2796, 0.6746], ["O", 0.8544, 0.1782, 0.968], ["O", 0.5458, 0.1063, 0.594], ["O", 0.5065, 0.4862, 0.5423], ["O", 0.2048, 0.6801, 0.7756], ["O", 0.3845, 0.8992, 0.8126], ["Ba", 0.3996, 0.6217, 0.7526], ["O", 0.8251, 0.1714, 0.543], ["Ba", 0.523, 0.2921, 0.6228], ["Mg", 0.7348, 0.1562, 0.6135], ["O", 0.5877, 0.3211, 0.6901], ["Ba", 0.1977, 0.9896, 0.8155], ["Ba", 0.9914, 0.5482, 0.7491], ["O", 0.1634, 0.8251, 0.5423], ["Ba", 0.008, 0.2021, 0.5783], ["O", 0.107, 0.7338, 0.9152], ["Ba", 0.556, 0.7918, 0.8273], ["Ba", 0.2565, 0.7016, 0.8795], ["Ba", 0.2994, 0.995, 0.9317], ["Ba", 0.8451, 0.6551, 0.8125], ["O", 0.008, 0.0036, 0.5447], ["O", 0.679, 0.1908, 0.6461], ["O", 0.8982, 0.248, 0.7574], ["Ba", 0.678, 0.9978, 0.9356], ["O", 0.8321, 0.0347, 0.6131], ["Mg", 0.4906, 0.341, 0.9512], ["O", 0.6576, 0.5464, 0.5942], ["Mg", 0.497, 0.838, 0.5615], ["Mg", 0.5264, 0.1284, 0.6726], ["Ba", 0.9203, 0.6139, 0.6347], ["Ba", 0.04, 0.5948, 0.5683], ["O", 0.1635, 0.4696, 0.7243], ["O", 0.0013, 0.7821, 0.7263], ["Ba", 0.8044, 0.8197, 0.5785], ["O", 0.7593, 0.4418, 0.7832], ["O", 0.2111, 0.3508, 0.7767], ["Ba", 0.2794, 0.519, 0.6823], ["O", 0.9124, 0.8155, 0.6583], ["O", 0.8336, 0.6485, 0.5434], ["O", 0.4336, 0.8742, 0.9156], ["Ba", 0.9317, 0.6508, 0.9443], ["Mg", 0.5436, 0.8699, 0.6943], ["Ba", 0.368, 0.8663, 0.6251], ["O", 0.2327, 0.4817, 0.9116], ["O", 0.0752, 0.5715, 0.6644], ["O", 0.3337, 0.1772, 0.9695], ["Ba", 0.3909, 0.447, 0.8816]]}, "definitions": "The barrier for holes is the channel's valence edge less the insulator's, and that for electrons is the insulator's conduction edge less the channel's. By our own rule, the glass's valence edge passes over one filled level for every 20 anions, which in oxides usually puts it 0.2 to 0.7 eV under the highest, and with nitrogen can put it further. Its conduction edge passes over up to as many empty levels that are spread over fewer than ten atoms.", "run_times": ["r²SCAN and HSE06 on the channel's crystal (8 atoms): 8 s on 16 vCPUs (Intel Xeon).", "melt, quench and vibrations of the glass with PET-MAD, 6 runs (100 atoms): 1,374 to 1,744 s each on 4 vCPUs (AMD EPYC).", "r²SCAN relaxation of the glass in the DFT code, 6 runs (100 atoms): 311 to 1,390 s each on 16 vCPUs (AMD EPYC, Intel Xeon).", "levels of the glass in the DFT code, once with HSE06 and twice with dielectric-dependent PBE0, 6 runs (100 atoms): 330 to 751 s each on 16 vCPUs (AMD EPYC, Intel Xeon).", "melt and quench of the insulator on the channel with PET-MAD, 10 runs (272 atoms): 622 to 1,940 s each on 16 vCPUs (AMD EPYC, Intel Xeon).", "r²SCAN relaxation of the stack in the DFT code, 10 runs (368 atoms): 231 to 931 s each on 16 vCPUs (AMD EPYC, Intel Xeon)."]}